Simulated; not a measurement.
{"formula": "SrYAgSe3", "space_group": "Cmcm", "property": "spin–orbit splittings at the band edges", "method": {"name": "r²SCAN with spin–orbit coupling", "program": "dft", "known_error": "In our tests on 11 semiconductors with no atom heavier than tellurium, r²SCAN's split-off energies were typically 5% under the measured ones (in Carrier and Wei, arXiv:cond-mat/0403409), while its gaps are usually too narrow, and its spin splittings have had only one test against measurement (Sakano et al., arXiv:1205.3005)."}, "notes": ["The bands, and so the gap, were made self-consistent with spin–orbit coupling, with no atom moved.", "The crystal has an inversion, which with time reversal keeps every level twofold, so no band's spins are split.", "Coordinates of k are in the reciprocal axes of the conventional cell.", "The remaining notes are on the crystal's structure and ground state.", "r²SCAN+rVV10 puts Cu's and Ag's filled d levels too high, so such a compound's gap is typically 0.6 to 1.1 eV too narrow, and can close."], "caution": "The crystal's structure or ground state is in some doubt; see the notes after the results.", "values": {"r²SCAN_gap_without_the_coupling_eV": 1.75, "r²SCAN_gap_with_the_coupling_eV": 1.66, "valence_top_at": "Γ", "conduction_bottom_at": "zone-boundary point k = (0, 1, 0)", "valence_split_off_energy_eV": 0.29, "valence_spin_splitting_meV": 0, "valence_spin_splitting_coefficient_α_eV_Å": 0, "conduction_spin_splitting_meV": 0, "conduction_spin_splitting_coefficient_α_eV_Å": 0}, "structure": {"cell": {"a": 4.163, "b": 13.716, "c": 10.627}, "sites": [["Ag", "4c", 0, 0.4723, 0.25], ["Sr", "4c", 0, 0.7547, 0.25], ["Y", "4a", 0, 0, 0], ["Se", "4c", 0, 0.0892, 0.25], ["Se", "8f", 0, 0.3584, 0.0548]], "relaxed_in": "r²SCAN+rVV10", "starting_structure": "a calculated one, made by putting other elements into a structure from the Materials Project or the Crystallography Open Database and relaxing it with the learned potential PET-OMat"}, "ground_state": {"method": "r²SCAN+rVV10", "program": "dft", "energy_above_hull_meV_per_atom": 9, "magnetic_order": "none"}, "notes_on_the_results": {"notes": ["Without the coupling, the valence edge at Γ has three levels within 188 meV. With it, the second pair of levels there lies 88 meV lower than the first, and the third 380 meV lower. That fits one threefold level which the crystal field has split, with a split-off energy of 292 meV, though the levels' orbitals weren't examined.", "Without the coupling, the conduction edge isn't a threefold level that lies clear of the other bands, so it gets no split-off energy.", "The remaining notes are on the crystal's structure and ground state.", "The crystal lies 9 meV per atom above another structure of this formula, one from Alexandria in space group P2_1/m."]}, "run_times": {"this_property": ["r²SCAN single point, 2 runs (12 atoms): 11 s (48 k-points) and 19 s (144 k-points) on 4 vCPUs (AMD EPYC).", "r²SCAN single point with band energies, 2 runs (12 atoms, 48 k-points): 12 s (bands at 8 k-points) and 22 s (bands at 52 k-points) on 4 vCPUs (AMD EPYC).", "r²SCAN+SOC single point with band energies (12 atoms, 48 k-points, with a search for the band edges over many further k-points): 23 s on 16 vCPUs (AMD EPYC).", "Together these used 10 vCPU-minutes."]}}